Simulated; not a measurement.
{"step": "CH3NC* → CH2NC* + H*", "face": "Mo(110)", "about": "Part of a network of reactions for the thermal atomic layer deposition of Mo on itself. The slab was cut from the crystal at rev-vdW-DF2's lattice (a = 3.149 Å), and is 6.7 Å thick, with its lowest 50% of atoms held. In rev-vdW-DF2's tests of this slab with Cl, CO and an adatom, a finer k-mesh than the energies' moved an energy of adsorption by up to 0.03 eV (1.5%), a wider cell (where the site was the same) by 0.02 eV (0.8%), and more held layers by 0.02 eV (0.9%), where the percentages are of those energies' mean size. ", "method": "Plane-wave PAW DFT in our DFT code. rev-vdW-DF2 made the structures and vibrations, from starts that learned potentials proposed, and r²SCAN+rVV10, optB88-vdW and RPBE are single points on those structures. optB88-vdW is close kin to rev-vdW-DF2, so their agreement shows little, and RPBE has no dispersion, so it binds large fragments too weakly. A star marks what is adsorbed. Each fragment is alone in its cell on a clean face, where a film that grows is crowded and rough. Energies are electronic, with no zero-point energy unless they say so. The slab is Mo64, with its lowest 32 atoms held, in a cell of 1.12 nm² by 25 Å, with a dipole correction. Its k-mesh is 2×2 shifted for structures and 3×3 for energies, which are extrapolated from a Gaussian smearing of 0.2 eV. Each energy had a search for lower electronic states. rev-vdW-DF2's also tested for a magnet, and the other methods have spin only where it found one. Wavenumbers are with the slab held still, so by the reduced mass the stretch of a bond to one of its atoms is too low, by up to about half where that atom is much the lighter. Reactants and products are each at their lowest found, and apart, from runs that aren't among those timed here. Atoms count as bonded within 1.22 times the sum of their covalent radii plus 0.1 Å, and hollows of different stacking aren't told apart.", "search": "The learned potential PET-MAD began 18 scans and 40 guesses with the bonds half made, and refined the lowest, which it also tried at 24 other places. Another learned potential climbed from 32 copies of the lowest tops. DFT tried 3 of the lowest paths, and a lower one may exist. Moves between sites and conformers are taken to be faster than the step. One calculator jumped between all these structures, which is the likely cause of any warning on its trajectory's energy.", "known_errors": ["Against 15 barriers of small molecules on Ru, Rh, Ir and NiAl, derived from measurements (three are those of functionals that match molecular beams, one of them RPBE), the mean absolute error was 0.41 eV (46% of the mean size) in rev-vdW-DF2, 0.50 (55%) in r²SCAN+rVV10, 0.35 (39%) in optB88-vdW and 0.16 (18%) in RPBE. On average rev-vdW-DF2 put the 7 from the gas 0.56 eV (77%) too low, the 5 splittings on the surface 0.29 eV (31%) too low and the 3 recombinations 0.28 eV (22%) too high. In rev-vdW-DF2, 29 differences between them of over 0.2 eV (0.87 on average) were 58% off, and 86% had the right sign. So rev-vdW-DF2 missed our pass mark (0.2 eV and 25%, with differences under 50% off and 85% right in sign). RPBE met it. Trends between faces are barely tested. No measured case had a halogen, a precursor or a large ligand, or was on Mo or a silicide.", "A random 162 steps were searched again on PET-MAD alone, about three times as hard and from another seed. In rev-vdW-DF2 its top was over 0.1 eV lower (about 14% of a typical barrier) in 24, and that much higher in 11. Only 10 of the lower ones were converged saddles that lead to the products, and those were at most 0.5 eV lower.", "As a test of the program alone, VASP made r²SCAN+rVV10 single points on the same structures for 1099 steps of smaller fragments without spin. Its barriers differed from our DFT code's by a mean 0.004 eV (0.6% of their mean size), and by at most 0.03."], "outcome": "The top is a saddle that was converged on DFT's forces, with a negative curvature along its mode. DFT relaxations from its two sides gave the structures before and after it. Those could stop at 0.05 eV/Å, so either may be a shelf and no true minimum.", "top_above_the_reactants_eV": {"rev-vdW-DF2": 0.94, "r²SCAN+rVV10": 0.99, "optB88-vdW": 1.02, "RPBE": 1.06, "range": "0.12 eV, 12% of their mean size (0.08 eV without RPBE)"}, "reaction_energy_eV": {"rev-vdW-DF2": 0.01, "r²SCAN+rVV10": -0.03, "optB88-vdW": 0.08, "RPBE": 0.19, "range": "0.22 eV, of values near zero (0.11 eV without RPBE)", "signs": "too near zero to tell"}, "rates": {"about": "By transition-state theory, at kT/h over the highest in free energy of the top and the two sides, with no tunnelling, diffusion or count of equivalent paths. Where two fragments meet, a constant is per site, and is to be multiplied by both coverages. The adsorbate's atoms vibrate harmonically on a rigid slab, with imaginary modes and those under 50 cm⁻¹ raised to that, which understates the entropy of what is loosely bound.", "°C": [200, 300, 400], "forward": {"rev-vdW-DF2_zero_point_change_to_the_top_eV": -0.16, "rev-vdW-DF2_prefactor_over_the_top_at_300_°C_per_s": "2.5e+12", "log10_rate_constant_per_s": {"rev-vdW-DF2": [4.0, 5.5, 6.6], "r²SCAN+rVV10": [3.5, 5.1, 6.3], "optB88-vdW": [3.2, 4.8, 6.0], "RPBE": [2.8, 4.5, 5.7], "range": [1.2, 1.0, 0.9], "range_without_RPBE": [0.8, 0.7, 0.6]}}, "backward": {"rev-vdW-DF2_zero_point_change_to_the_top_eV": -0.01, "rev-vdW-DF2_prefactor_over_the_top_at_300_°C_per_s": "1.4e+13", "log10_rate_constant_per_s": {"rev-vdW-DF2": [3.2, 5.0, 6.3], "r²SCAN+rVV10": [2.4, 4.3, 5.7], "optB88-vdW": [3.1, 4.9, 6.2], "RPBE": [3.9, 5.6, 6.7], "range": [1.5, 1.3, 1.0], "range_without_RPBE": [0.8, 0.7, 0.6]}}}, "in_rev-vdW-DF2": {"apart": {"CH3NC*": "C to 3 Mo; N to 3 Mo", "CH2NC*": "C to 4 Mo; N to 2 Mo; C to 1 Mo", "H*": "H to 3 Mo"}, "along_the_path": {"before": {"eV_against_the_top_on_the_structures_mesh": -0.79, "parting_C3–H6_Å": 1.1, "bonded": "C to 3 Mo; N to 2 Mo"}, "top": {"eV_against_the_top_on_the_structures_mesh": 0.0, "parting_C3–H6_Å": 1.54, "bonded": "C to 4 Mo; N to 2 Mo; C to 1 Mo; H to 1 Mo"}, "after": {"eV_against_the_top_on_the_structures_mesh": -0.69, "parting_C3–H6_Å": 2.72, "bonded": "C to 4 Mo; N to 2 Mo; C to 1 Mo; H to 3 Mo"}}, "at_the_top": {"bonds_to_the_slab_Å": {"C1–Mo(s)": [2.05, 2.21, 2.23, 2.56], "N2–Mo(s)": [2.13, 2.26], "C3–Mo(s)": [2.34], "H6–Mo(s)": [1.81]}, "own_bonds_Å": {"C1–N2": 1.38, "N2–C3": 1.41, "C3–H4": 1.09, "C3–H5": 1.1}, "bader_charge_e": -1.31, "bader_charges_e": {"C1": -0.38, "N2": -1.19, "C3": 0.28, "H4": 0.07, "H5": 0.07, "H6": -0.16}, "work_function_eV": {"clean": 4.84, "with_it": 4.44}, "d_band_centre_of_the_bonded_atoms_when_clean_eV": -0.21, "largest_move_of_a_slab_atom_Å": 0.23, "wavenumbers_cm-1": "945i 139 194 305 328 369 435 457 545 886 978 1064 1162 1240 1406 1674 2989 3091", "structure_Å": "C1 0.00 0.00 1.18; N2 1.24 0.16 1.76; C3 1.91 -0.86 2.46; H4 2.84 -0.52 2.93; H5 1.26 -1.47 3.10; H6 2.43 -2.09 1.70; Mo(s) -0.80 -1.48 0.00; Mo(s) -1.52 1.22 0.09; Mo(s) 1.99 -1.24 0.15; Mo(s) 1.23 1.46 0.08"}}, "run_times": ["a search for a fragment's poses with the learned potential PET-MAD (70 atoms): 306 s on 16 vCPUs (AMD EPYC).", "a search for a step's saddles with the learned potential PET-MAD (70 atoms): 464 s on 16 vCPUs (AMD EPYC).", "rev-vdW-DF2 search for a saddle and its ends in our DFT code, with the learned potential PET-MAD choosing the steps, 2 runs (70 atoms): 450 to 691 s each on 16 vCPUs (AMD EPYC).", "rev-vdW-DF2 relaxation of a slab in our DFT code (64 atoms): 29 s on 16 vCPUs (AMD EPYC).", "rev-vdW-DF2 single point on a slab in our DFT code, with a search for lower electronic states, 3 runs (64 to 70 atoms): 20 to 416 s each on 16 vCPUs (AMD EPYC).", "r²SCAN+rVV10 single point on a slab in our DFT code, with a search for lower electronic states, 2 runs (64 to 70 atoms): 138 to 166 s each on 16 vCPUs (AMD EPYC).", "optB88-vdW single point on a slab in our DFT code, with a search for lower electronic states, 2 runs (64 to 70 atoms): 41 to 64 s each on 16 vCPUs (AMD EPYC).", "RPBE single point on a slab in our DFT code, with a search for lower electronic states, 2 runs (64 to 70 atoms): 43 to 45 s each on 16 vCPUs (AMD EPYC).", "searches for saddles and their ends with a learned potential, and not DFT (70 atoms): 22 s on one shared H100.", "rev-vdW-DF2 force constants of an adsorbate by finite differences in our DFT code (70 atoms): 540 s on 16 vCPUs (AMD EPYC)."]}